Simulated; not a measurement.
{"formula": "CsC8", "space_group": "P6_222", "property": "plasma frequency and Fermi velocity", "method": {"name": "r²SCAN", "program": "The DFT code and BoltzTraP2 26.3.1", "known_error": "In our tests on 28 metals, its plasma frequencies missed the measured ones by 13% in the median and were mostly too high, most of all in the magnets Fe and FeSn, at 1.7 and 2.6 times the measured."}, "notes": ["BoltzTraP2 interpolated the bands from 350 irreducible k-points. The sums over the Fermi surface are at 300 K, without spin–orbit coupling. The plasma frequency is Drude's, unscreened. All electrons are taken to have one mean free path λ, which isn't calculated. Correlations that make electrons heavier are left out."], "structure": {"cell": {"a": 4.949, "c": 17.988}, "sites": [["Cs", "3c", 0.5, 0, 0], ["C", "6j", 0.1667, 0.3334, 0.5], ["C", "6j", 0.3333, 0.6666, 0.5], ["C", "12k", 0.1666, 0.3334, 0.8348]], "relaxed_in": "r²SCAN", "starting_structure": "a calculated one from the Materials Cloud three-dimensional crystals database, as copied in the data set Massive Atomic Diversity"}, "values": {"plasma_frequency_eV": 3.83, "rms_fermi_velocity_1e5_m_per_s": 6.6, "resistivity_times_mean_free_path_1e-16_ohm_m2": 23.9, "lowest_plasma_frequency_eV": 0.68, "highest_plasma_frequency_eV": 4.67, "resistivity_times_mean_free_path_along_best_axis_1e-16_ohm_m2": 16.3, "resistivity_times_mean_free_path_along_worst_axis_1e-16_ohm_m2": 391}, "measured": ["Measured on CsC8 (phase not stated): plasma energy 2 eV (single crystal, along c, approximate, effective Drude value, E parallel to c, polarized optical reflectance)."], "ground_state": {"method": "r²SCAN", "program": "dft", "energy_above_hull_meV_per_atom": 0, "magnetic_order": "none"}, "notes_on_the_results": {"notes": ["The plasma frequency is 4.67 eV in the ab plane and 0.68 along c, with a root mean square of 3.83. On their own k-mesh, these sums have 0.18 states per eV and atom at the Fermi level.", "The resistivity times λ is 16.3 × 10⁻¹⁶ Ω m² in the ab plane and 391 along c, with a harmonic mean of 23.9."]}, "run_times": {"this_property": ["r²SCAN single point with band energies, 7 runs (27 atoms, 192 k-points): from 17 s (bands at 28 k-points) to 1.9 min (bands at 320 k-points) on 16 vCPUs (AMD EPYC), summing to 7.1 min.", "BoltzTraP2, band interpolation and Boltzmann transport, 4 runs (27 atoms, 9 bands): from 5 s (28 irreducible k-points) to 8 s (350 irreducible k-points) on 4 vCPUs, summing to 23 s.", "Together these used 1.9 vCPU-hours."]}}